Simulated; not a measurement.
{"formula": "K2Yb2BiAs", "space_group": "P4mm", "property": "band gap", "method": {"name": "HSE06, without phonons or spin–orbit coupling, but for the values that name the coupling", "program": "dft", "known_error": "In our tests on two compounds of divalent ytterbium, HSE06's gap without spin–orbit coupling was 0.3 and 0.85 eV narrower than the measured one."}, "notes": ["The change that spin–orbit coupling makes to the gap is from HSE06 made self-consistent with it.", "HSE06 puts ytterbium's filled 4f levels too high, so a gap that starts from them is too narrow, and far too narrow with the coupling.", "The remaining notes are on the crystal's structure and ground state.", "r²SCAN binds trivalent Yb too weakly, by about 0.6 eV for each Yb atom beyond its usual error, and divalent YbCl₂ by 0.4, in our tests against measurement.", "r²SCAN puts ytterbium's filled 4f states too high, so the real gap may be much wider than r²SCAN's."], "values": {"band_gap_eV": 1.33, "gap_type": "indirect, but nearly direct", "valence_top_at": "M", "conduction_bottom_at": "Γ", "least_direct_gap_eV": 1.36, "least_direct_gap_at": "Γ", "band_gap_with_spin_orbit_eV": 0.87, "gap_type_with_spin_orbit": "indirect", "least_direct_gap_with_spin_orbit_eV": 0.9}, "structure": {"cell": {"a": 5.116, "c": 8.145}, "sites": [["K", "1a", 0, 0, 0], ["K", "1b", 0.5, 0.5, 0.2581], ["Yb", "2c", 0.5, 0, 0.6512], ["Bi", "1a", 0, 0, 0.4226], ["As", "1b", 0.5, 0.5, 0.8266]], "relaxed_in": "r²SCAN+rVV10", "starting_structure": "a calculated one from the Open Quantum Materials Database"}, "ground_state": {"method": "r²SCAN+rVV10", "program": "dft", "energy_above_hull_meV_per_atom": 93, "band_gap_eV": 0.11, "band_gap_with_spin_orbit_eV": 0.0, "magnetic_order": "none"}, "notes_on_the_results": {"notes": ["The remaining notes are on the crystal's structure and ground state.", "Spin–orbit coupling takes the ground state's density of states at the Fermi level from 0.00 to 10.14 per eV per atom."]}, "run_times": {"this_property": ["HSE06 single point with band energies (6 atoms, 64 k-points, bands at 2 k-points): 2.1 min on 16 vCPUs (Intel Xeon).", "HSE06+SOC single point with band energies, 2 runs (6 atoms, 64 k-points): 7.6 min (bands at 1 k-point) and 11 min (bands at 3 k-points) on 16 vCPUs (Intel Xeon).", "Together these used 5.6 vCPU-hours."]}}